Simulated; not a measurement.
{"formula": "Ga5As3S3", "space_group": "Pmm2", "property": "point defect", "of": {"defect": "As vacancy", "site": ["As", "1c", 0.5, 0, 0.2597]}, "method": {"name": "r²SCAN supercell at one k-point, searched from several starting structures in PBEsol, corrected for its size, and set against HSE06's band edges", "program": "VASP 6.6.1, with our DFT code for the band edges and the permittivity, and pydefect 0.10.1 for the correction", "known_error": "Seven anion vacancies' levels were 0.6 eV from measured ones on average; formation energies were 0.5 eV off for Schottky and Frenkel pairs, nearly all in halides, and a like calculation of neutral oxygen vacancies was 0.8 eV off."}, "notes": ["The remaining notes are on the crystal's structure and ground state.", "The gap in r²SCAN is typically 20 to 30% too narrow, by our tests."], "caution": "Some of these results are doubtful; see the notes after them.", "values": {"host_band_gap_eV": 1.71, "stable_charges": [1, -1, -3], "further_charges_may_be_stable": true, "transition_levels": [{"charges": "+1/-1", "above_valence_band_eV": 0.66, "below_conduction_band_eV": 1.05}, {"charges": "-1/-3", "above_valence_band_eV": 1.28, "below_conduction_band_eV": 0.43}], "formation_energy_with_fermi_level_at_valence_band_top_eV": {"+3": 2.6, "+2": 2.6, "+1": 2.1, "0": 2.95, "-1": 3.42, "-2": 5.12, "-3": 5.97}, "formation_energy_with_fermi_level_in_mid_gap_eV": 2.56, "growth_for_these_energies": {"favours_the_defect": "most", "chemical_potentials_from_elements_at_0_K_eV": {"As": -0.31}, "in_equilibrium_with": ["the phases into which the crystal would decompose, in its place", "solid GaAs from the Materials Project", "solid Ga₂S₃ from the Materials Project", "solid GaS from the Materials Project"]}, "opposite_growth": {"chemical_potentials_from_elements_at_0_K_eV": {"As": 0.0}, "in_equilibrium_with": ["the phases into which the crystal would decompose, in its place", "elemental As"], "adds_to_formation_energy_eV": 0.31}, "capture_of_a_carrier": {"charge_before": 1, "captures": "electron", "zero_phonon_line_eV": 0.86, "relaxation_energy_eV": 0.62, "mean_phonon_energy_meV": 12, "huang_rhys_factor": 50.0, "classical_barrier_to_nonradiative_capture_eV": 0.02, "emission_peak_if_radiative_eV": null, "emission_width_at_300_K_eV": null}}, "structure": {"cell": {"a": 3.884, "b": 11.606, "c": 5.577}, "sites": [["Ga", "1a", 0, 0, 0], ["Ga", "2g", 0, 0.3454, 0.0274], ["Ga", "2h", 0.5, 0.1748, 0.5042], ["As", "1c", 0.5, 0, 0.2597], ["As", "2g", 0, 0.1767, 0.7627], ["S", "1b", 0, 0.5, 0.7964], ["S", "2h", 0.5, 0.3401, 0.2738]], "relaxed_in": "r²SCAN", "starting_structure": "a calculated one, made by putting other elements into a structure from the Materials Project or the Crystallography Open Database and relaxing it with the learned potential PET-OMat"}, "ground_state": {"method": "r²SCAN", "program": "our DFT code", "energy_above_hull_meV_per_atom": 20, "magnetic_order": "none"}, "notes_on_the_results": {"notes": ["Charges from +3 to −3 were calculated, in a supercell of 55 atoms whose images lie 9.6 Å apart. There, at one mean-value k-point, away from Γ, VASP relaxed 21 defect structures with PBEsol, and then, with r²SCAN, the best at each charge that the defect held. A relaxation stops, often at its first step in the second functional, once it is predicted to gain under 4 meV more in the first or 8 meV in the second, and that gain is counted. One that runs out of steps may have up to 50 meV left. The size correction (after Kumagai and Oba) uses a static permittivity of 10.2 to 12.7 by axis. Of two sites it is on the one that is lowest at a charge of +3, by 0.19 eV in PBEsol. Its other charges were started only there, and on another site its levels may differ.", "Aligned by the mean electrostatic potential, HSE06's valence-band top lies 0.19 eV below r²SCAN's, and its conduction-band bottom 0.23 eV above r²SCAN's, whose gap is 1.29 eV with the supercell's settings. Unless it is said below, a deep level stays put while those edges move, so its depth changes by that edge's shift.", "The level (+1/−1) takes more than one electron at once (negative U), and there the charge 0 lies 0.19 eV higher. The level (−1/−3) takes more than one electron at once (negative U), and there the charge −2 lies 0.43 eV higher.", "At a charge of +1, its 4 nearest Ga (at first 2.43 Å away) move by up to 0.5 Å outwards and 0.5 Å inwards. At a charge of −1, its 4 nearest Ga (at first 2.43 Å away) move about 0.45 Å inwards. At a charge of −3, one Ga atom nearby moves 1.9 Å, into the empty site, and then has 3 Ga at 2.46 Å and 1 As at 2.96 Å.", "At a charge of +3 it or the atoms near it can rearrange, but the best such structure that was found misses being stable by 0.51 eV where it comes nearest: its 4 nearest Ga (at first 2.43 Å away) move by 0.5 to 0.7 Å outwards.", "These energies put the crystal 20 meV per atom above its competing phases of other formulas, which is within the functional's error, so it is taken as level with them, which narrows the chemical potentials' range or fixes them.", "At a charge of +1 the defect can capture an electron from the conduction-band bottom, which frees 0.86 eV. The atoms then move, by 7.5 amu^½ Å in mass-weighted distance, and give 0.62 eV to phonons, so the emission peaks at 0.23 eV. Of that relaxation, 0.05 eV is the correction for the cell's size, mostly for the ions' polarisation beyond it. The motion and its forces are only those within the cell. By the forces that set off that motion, the phonons' mean energy is 12 meV, and so the Huang–Rhys factor is 50. That makes the band 0.21 eV wide at half its height in the cold, and 0.43 eV at 300 K. The two states' parabolas cross 0.02 eV up, which is the classical barrier to capture without light. Any error in HSE06's gap passes into these energies. This capture is at the level (+1/0), 0.85 eV above the valence-band top and 0.86 eV below the conduction-band bottom. That isn't among the levels above, since the state at a charge of 0 misses being stable by 0.19 eV where it comes nearest. In that state, with one unpaired electron and 33% of the atoms' spin on one Ga, its 4 nearest Ga (at first 2.43 Å away) move by up to 0.6 Å outwards and 0.6 Å inwards. Stiff modes rule the phonons' mean energy, so the Huang–Rhys factor is a lower bound. By these energies so much of what the capture frees goes to phonons that it would hardly give light, so its peak and width are only for information. In our tests in GaN, this method's emission peaks were 0.15 to 0.9 eV too low.", "With the Fermi level at the valence-band top, S on As's site and a distant vacancy of S together cost 1.5 eV less, so there this vacancy may turn into such a pair.", "The size correction reaches 1.5 eV, so the energy at a charge of −3 is less sure. At a charge of −3 it has in effect become Ga on As's site beside a vacancy of Ga. No barrier to that change was calculated, so a plain vacancy may persist, with other levels. Only the nearest neighbours are listed, so longer bonds may be left out."]}, "run_times": {"this_property": ["Our DFT code, r²SCAN single point (11 atoms, 32 k-points): 12 s on 4 vCPUs (Intel Xeon).", "Our DFT code, HSE06 single point with band energies (11 atoms, 64 k-points, bands at 4 k-points): 1.8 min on 16 vCPUs (AMD EPYC).", "Our DFT code, r²SCAN single point with band energies (11 atoms, 72 k-points, bands at 4 k-points): 20 s on 4 vCPUs (Intel Xeon).", "Our DFT code, r²SCAN DFPT Γ-point phonons, permittivity and Born charges with their ground state (11 atoms, 100 k-points, further k-points of its own for the field's response): 2.2 min on 16 vCPUs (Intel Xeon).", "pydefect, finite-size charge corrections, 25 runs: 2 to 3 s each on 4 vCPUs, summing to 54 s.", "Its runs, timed or not, include those on the perfect crystal, and any on an element, but not those behind its hull of competing phases."]}}